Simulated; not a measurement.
{"formula": "Tl2TeBr6", "space_group": "P4/mnc", "property": "relaxed structure and ground state", "method": {"name": "BEEF-vdW", "program": "VASP 6.6.1", "in_general": "The crystal is relaxed with density functional theory in VASP, a plane-wave PAW code, using BEEF-vdW, a nonlocal van der Waals functional that was trained on molecules, solids and surfaces, with spin. DFT starts from a learned potential's guess (PET-MAD or PET-OMat) where that lies near the starting structure, and from the starting structure too where the guess goes far. A few collinear magnetic orders are tried wherever a moment survives, and the relaxation keeps the starting symmetry unless such an order lowers it. All this is at 0 K, for perfectly ordered crystals, without zero-point energy, spin–orbit coupling or a Hubbard U. VASP gives the energies, forces and stresses, and our own optimiser moves the atoms and the cell, with the stress corrected for the finite cutoff.", "caveats": ["Spin–orbit coupling, which is left out, may narrow this gap. In our tests on 202 insulators with thallium, pooled over methods from PBE and r²SCAN to hybrids and G₀W₀, it took 0.15 eV off the gap in the median, and up to 1.0."]}, "structure": {"cell": {"a": 7.768, "c": 11.439}, "sites": [["Tl", "4d", 0, 0.5, 0.25], ["Te", "2a", 0, 0, 0], ["Br", "4e", 0, 0, 0.2413], ["Br", "8h", 0.1927, 0.2981, 0]], "relaxed_in": "BEEF-vdW", "starting_structure": "a measured one from the Crystallography Open Database", "before_relaxation": {"space_group": "P4/mnc", "cell": {"a": 7.468, "c": 10.682}, "sites": [["Tl", "4d", 0, 0.5, 0.25], ["Te", "2a", 0, 0, 0], ["Br", "4e", 0, 0, 0.255], ["Br", "8h", 0.2292, 0.2883, 0]]}}, "values": {"volume_Å3_per_atom": 38.34, "density_g_per_cm3": 4.89, "formation_energy_eV_per_atom": -0.676, "band_gap_eV": 2.27, "least_direct_gap_eV": 2.42, "magnetic_order": "none"}, "measured": ["Measured at an unlisted temperature: a = 7.468 Å and c = 10.682 Å (Journal of Alloys and Compounds 367, 115, 2004; COD 1533512). The relaxed volume is 15.9% larger. In the measured cell, the relaxed fractional coordinates put every atom within 0.29 Å of its measured place."], "notes_on_the_results": {"notes": ["Relaxed Tl₂TeBr₆: space group P4/mnc, 18 atoms in the primitive cell, 38.34 Å³ per atom, 4.89 g/cm³", "Neighbours: Tl has 8 Br (4 at 3.59 and 4 at 3.89 Å) [distorted TlBr₈ cube; 4 more Br at 4.39 Å]. Te has 6 Br at 2.76 Å [TeBr₆ octahedron]. Br1 has 1 Te at 2.76 Å and 4 Tl at 3.89 Å. Br2 has 1 Te at 2.76 Å and 2 Tl at 3.59 Å.", "DFT ends in this structure both from the starting structure and from a learned potential's guess.", "Formation energy: −0.676 eV per atom, from hcp Tl (space group P6_3/mmc), trigonal Te (space group P3_121) and solid Br₂ (space group Cmce).", "Magnetism: no moments survive from a start with parallel spins.", "Band gap (BEEF-vdW): 2.27 eV, indirect, from Γ to R. The least direct gap is 2.42 eV, at R. Spin–orbit coupling, which is left out, may narrow this gap. In our tests on 202 insulators with thallium, pooled over methods from PBE and r²SCAN to hybrids and G₀W₀, it took 0.15 eV off the gap in the median, and up to 1.0."]}, "run_times": {"this_calculation": ["VASP, BEEF-vdW single point, 2 runs (18 atoms, 8 k-points, spin-polarised, light settings): 2.1 to 2.8 min each on 32 vCPUs (AMD EPYC).", "The learned potential PET-OMat, finite-difference Hessian to precondition DFT's relaxation, 4 runs (18 atoms): 8 to 11 s each on 4 vCPUs (AMD EPYC), summing to 37 s.", "VASP, BEEF-vdW relaxation, 4 runs (18 atoms): from 3.7 min (4 k-points, 4 steps) to 6.6 min (8 k-points, 8 steps) on 32 vCPUs (AMD EPYC), summing to 20 min.", "VASP, BEEF-vdW single point with band energies (18 atoms, 18 k-points, bands at 56 k-points): 3.9 min on 32 vCPUs (AMD EPYC).", "Together these used 16 vCPU-hours."]}}